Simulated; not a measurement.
{"material": "amorphous P₂Si₂O₉ on Ge₇Sn", "family": "amorphous insulators on silicon, germanium and other cubic channels", "design": {"channel": "Ge7Sn", "host": "Si", "guest": "P", "share": 0.5, "nitrogen": 0}, "what": "one periodic stack of amorphous P₂Si₂O₉ and Ge₇Sn(001), with two interfaces", "formula": "Sn12Ge76O115P22Si22", "method": "A stack is periodic, with two abrupt interfaces on Ge₇Sn(001), and has no native oxide, interlayer, hydrogen or fixed charge. The insulator has just enough extra anions to take the electrons of the faces' cut bonds. The channel is an unstrained, ordered cell of eight atoms, and not a random alloy. The insulator was melted and quenched between the faces by the learned potential PET-MAD, with every mass set to 25 u, under restraints that keep the channel whole, its back bonds free of anions, the anions apart and the film unpolarised. Then r²SCAN relaxed it for up to about eight steps at one k-point, with the channel's inner planes held, and lined up the two sides by the potentials at their atoms. The insulator's edges are medians over 6 cells of the glass alone, which PET-MAD quenched and r²SCAN relaxed. They are from PBE0 with 1/ε∞ of exact exchange, in one snapshot of PET-MAD's zero-point and 300 K vibrations. The channel's edges are HSE06's at r²SCAN's lattice, with the valence edge raised as spin–orbit coupling raises r²SCAN's. The code is our DFT code, but for the channel's lattice and spin–orbit shift and the glass's ε∞, which are VASP's.", "check_against_measurements": {"summary": "This method failed its check, against internal photoemission from one group on 12 channels and photoemission from seven groups on silicon. Between channels, a change in the insulator's conduction edge over the channel's valence edge was 0.68 eV off (root mean square), where 0.5 was allowed and predicting no change gives 0.70. A change of insulator was 0.69 eV off for electrons, against 0.64, and 0.87 for holes, against 0.92. Without silica, both were about twice as far off as predicting no change. Against internal photoemission, the conduction edges of insulators other than silica lay 0.5 eV too low on silicon, on average, and 0.5 eV too high on germanium. Barriers for holes were 0.7 eV too high on average, and Al₂O₃'s and HfO₂'s on silicon 0.9 to 2.3 eV too high. Nine of the alloy channels weren't compared, SiGe among them. The channel's gap, which the barrier for electrons subtracts, is unchecked, as are the density, the permittivity and the bonds.", "properties": {}}, "caveats": ["The potential feels no long-range field, and it sets where the ions near the interface end up, and so the interface's dipole. Melting eight pairs again in r²SCAN moved their mean barriers by up to 0.7 eV, and the standard errors leave that out.", "A stack has a gap if r²SCAN gives it over 0.3 eV at its one k-point. The others are averaged in, and the mean is unsound if they are the majority.", "By our own rule, a cell is partly crystallised if its cations' strongest Bragg peak is over half a perfect crystal's. Glassy ones have 0.15 to 0.4 of it, and some lie between.", "The hybrid's gaps of these glasses can miss those of real films by about 2 eV either way. Silica's is 9.9 eV against a measured 8.9 (Afanas'ev and Stesmans, 2000)."], "caution": "Some of these results are doubtful; see the notes after them.", "this_stack": {"electron_barrier_ev": null, "hole_barrier_ev": null, "r2scan_gap_at_one_k_point_ev": 0.25}, "mean_of_all_stacks": {"electron_barrier_ev": null, "hole_barrier_ev": null, "percent_with_a_gap": 40.0}, "partly_crystallised": false, "strongest_bragg_peak_of_the_cations": 0.22, "mean_atom_of_the_channel_faces": {"bonds_to_insulator_anions": 2.25, "bonds_to_insulator_cations": 0.0, "bonds_along_the_face": 0.0, "share_with_under_four_bonds": 0.0}, "largest_force_left_ev_angstrom": 0.202, "quench_ps": 13.8, "structure_from_learned_potential": {"lattice_angstrom": [[11.592, 0.0, 0.0], [0.0, 11.592, 0.0], [0.0, 0.0, 35.992]], "sites_fractional": [["Ge", 0.9919, 0.0102, 0.4121], ["Ge", 0.2913, 0.2732, 0.4015], ["Ge", 0.0443, 0.4708, 0.4102], ["Ge", 0.2209, 0.6945, 0.4134], ["Ge", 0.4774, 0.0277, 0.4359], ["Ge", 0.7346, 0.2633, 0.3962], ["Ge", 0.5008, 0.4631, 0.3972], ["Ge", 0.7759, 0.8232, 0.4113], ["Ge", 0.1513, 0.3764, 0.3594], ["Sn", 0.3983, 0.0952, 0.3686], ["Ge", 0.121, 0.8678, 0.374], ["Sn", 0.3933, 0.6401, 0.3684], ["Ge", 0.6222, 0.3694, 0.3521], ["Sn", 0.8833, 0.1297, 0.3625], ["Ge", 0.618, 0.9073, 0.365], ["Sn", 0.8758, 0.6191, 0.3796], ["Ge", 0.0127, 0.261, 0.3223], ["Ge", 0.2435, 0.9843, 0.3273], ["Ge", 0.9998, 0.7491, 0.3276], ["Ge", 0.2617, 0.5104, 0.3214], ["Ge", 0.4959, 0.2407, 0.3202], ["Ge", 0.7505, 0.0014, 0.3212], ["Ge", 0.516, 0.7651, 0.3228], ["Ge", 0.755, 0.5065, 0.3242], ["Ge", 0.125, 0.125, 0.2831], ["Ge", 0.375, 0.375, 0.2831], ["Ge", 0.125, 0.625, 0.2831], ["Ge", 0.375, 0.875, 0.2831], ["Ge", 0.625, 0.125, 0.2831], ["Ge", 0.875, 0.375, 0.2831], ["Ge", 0.625, 0.625, 0.2831], ["Ge", 0.875, 0.875, 0.2831], ["Ge", 0.0041, 0.9959, 0.2442], ["Ge", 0.2459, 0.2541, 0.2442], ["Ge", 0.0041, 0.4959, 0.2442], ["Ge", 0.2459, 0.7541, 0.2442], ["Ge", 0.5041, 0.9959, 0.2442], ["Ge", 0.7459, 0.2541, 0.2442], ["Ge", 0.5041, 0.4959, 0.2442], ["Ge", 0.7459, 0.7541, 0.2442], ["Ge", 0.125, 0.375, 0.2026], ["Sn", 0.375, 0.125, 0.2026], ["Ge", 0.125, 0.875, 0.2026], ["Sn", 0.375, 0.625, 0.2026], ["Ge", 0.625, 0.375, 0.2026], ["Sn", 0.875, 0.125, 0.2026], ["Ge", 0.625, 0.875, 0.2026], ["Sn", 0.875, 0.625, 0.2026], ["Ge", 0.0041, 0.2541, 0.161], ["Ge", 0.2459, 0.9959, 0.161], ["Ge", 0.0041, 0.7541, 0.161], ["Ge", 0.2459, 0.4959, 0.161], ["Ge", 0.5041, 0.2541, 0.161], ["Ge", 0.7459, 0.9959, 0.161], ["Ge", 0.5041, 0.7541, 0.161], ["Ge", 0.7459, 0.4959, 0.161], ["Ge", 0.125, 0.125, 0.1221], ["Ge", 0.375, 0.375, 0.1221], ["Ge", 0.125, 0.625, 0.1221], ["Ge", 0.375, 0.875, 0.1221], ["Ge", 0.625, 0.125, 0.1221], ["Ge", 0.875, 0.375, 0.1221], ["Ge", 0.625, 0.625, 0.1221], ["Ge", 0.875, 0.875, 0.1221], ["Ge", 0.9997, 0.002, 0.0858], ["Ge", 0.2412, 0.2624, 0.0838], ["Ge", 0.0089, 0.4939, 0.0823], ["Ge", 0.2485, 0.7504, 0.081], ["Ge", 0.5107, 0.9899, 0.0826], ["Ge", 0.7473, 0.2518, 0.0848], ["Ge", 0.4952, 0.502, 0.0817], ["Ge", 0.752, 0.7511, 0.0828], ["Ge", 0.1323, 0.3804, 0.0367], ["Sn", 0.389, 0.1413, 0.0481], ["Ge", 0.1236, 0.8881, 0.0463], ["Sn", 0.351, 0.6062, 0.0326], ["Ge", 0.6216, 0.3675, 0.0468], ["Sn", 0.8617, 0.1146, 0.0418], ["Ge", 0.6369, 0.8744, 0.0396], ["Sn", 0.8953, 0.6329, 0.0393], ["Ge", 0.0233, 0.2176, 0.0034], ["Ge", 0.2362, 0.0276, 0.0106], ["Ge", 0.9734, 0.8173, 0.0039], ["Ge", 0.2556, 0.4513, 0.9707], ["Ge", 0.5361, 0.227, 0.9969], ["Ge", 0.742, 0.9983, 0.9907], ["Ge", 0.5384, 0.7155, 0.0028], ["Ge", 0.7422, 0.4982, 0.01], ["O", 0.8596, 0.264, 0.8944], ["P", 0.354, 0.2914, 0.8332], ["O", 0.2594, 0.1781, 0.7269], ["Si", 0.1215, 0.272, 0.5464], ["P", 0.2897, 0.5306, 0.8396], ["O", 0.4831, 0.0352, 0.6385], ["O", 0.5985, 0.4875, 0.4367], ["O", 0.6121, 0.7024, 0.7648], ["Si", 0.6161, 0.817, 0.8566], ["O", 0.9168, 0.6996, 0.6609], ["P", 0.6908, 0.6704, 0.7983], ["O", 0.5587, 0.5587, 0.6712], ["Si", 0.3879, 0.3006, 0.548], ["Si", 0.1461, 0.0928, 0.6106], ["P", 0.2921, 0.839, 0.7742], ["O", 0.8087, 0.4514, 0.9673], ["O", 0.701, 0.7947, 0.454], ["O", 0.2853, 0.8009, 0.8178], ["O", 0.3184, 0.9779, 0.9718], ["O", 0.1356, 0.58, 0.4316], ["Si", 0.3763, 0.0676, 0.9427], ["P", 0.0472, 0.8557, 0.5902], ["O", 0.8656, 0.5312, 0.5406], ["O", 0.3479, 0.3701, 0.7388], ["O", 0.6156, 0.153, 0.8959], ["O", 0.1234, 0.1639, 0.6488], ["O", 0.2279, 0.7335, 0.7559], ["Si", 0.4777, 0.1926, 0.5022], ["P", 0.3644, 0.2337, 0.7459], ["O", 0.3949, 0.4879, 0.9449], ["O", 0.0308, 0.3742, 0.5564], ["P", 0.9302, 0.6766, 0.76], ["O", 0.6312, 0.4969, 0.5466], ["O", 0.6386, 0.2203, 0.4331], ["O", 0.5833, 0.537, 0.9201], ["O", 0.9502, 0.2214, 0.9565], ["O", 0.811, 0.1312, 0.4677], ["O", 0.4, 0.3694, 0.4177], ["Si", 0.712, 0.8338, 0.6938], ["Si", 0.6094, 0.0189, 0.9104], ["Si", 0.1708, 0.6085, 0.7655], ["O", 0.0448, 0.1117, 0.4448], ["O", 0.7678, 0.6473, 0.6116], ["Si", 0.8622, 0.5165, 0.9312], ["O", 0.7469, 0.7028, 0.7067], ["Si", 0.5563, 0.47, 0.5835], ["O", 0.118, 0.7613, 0.6148], ["O", 0.7412, 0.8423, 0.6499], ["O", 0.4985, 0.3562, 0.9001], ["O", 0.4224, 0.8997, 0.4579], ["O", 0.6988, 0.9877, 0.9428], ["O", 0.2249, 0.2468, 0.4443], ["P", 0.9145, 0.9524, 0.7256], ["O", 0.6868, 0.3275, 0.858], ["O", 0.9425, 0.8005, 0.752], ["O", 0.3458, 0.5049, 0.6813], ["P", 0.6389, 0.6607, 0.9256], ["O", 0.7002, 0.787, 0.8216], ["O", 0.1794, 0.5208, 0.7318], ["Si", 0.739, 0.5387, 0.5223], ["O", 0.3908, 0.6842, 0.6479], ["O", 0.9818, 0.9314, 0.6921], ["O", 0.0253, 0.3546, 0.4434], ["O", 0.2749, 0.1196, 0.9158], ["O", 0.2847, 0.0449, 0.6752], ["P", 0.7296, 0.4806, 0.4441], ["O", 0.3181, 0.7967, 0.8879], ["O", 0.6267, 0.0183, 0.4506], ["O", 0.3154, 0.7154, 0.4557], ["O", 0.0515, 0.585, 0.5815], ["O", 0.5779, 0.8421, 0.7075], ["O", 0.2625, 0.6079, 0.5964], ["O", 0.888, 0.3778, 0.8334], ["Si", 0.2311, 0.192, 0.6782], ["P", 0.4415, 0.5973, 0.678], ["O", 0.4847, 0.8133, 0.841], ["O", 0.0292, 0.5593, 0.9969], ["O", 0.8815, 0.4484, 0.6065], ["O", 0.1028, 0.165, 0.5745], ["O", 0.6585, 0.1406, 0.9955], ["P", 0.3672, 0.0808, 0.6425], ["O", 0.437, 0.1812, 0.9608], ["P", 0.969, 0.2834, 0.9198], ["O", 0.4323, 0.6661, 0.7161], ["O", 0.5186, 0.7226, 0.4829], ["O", 0.7928, 0.3845, 0.4224], ["O", 0.0744, 0.2306, 0.8993], ["O", 0.0756, 0.7545, 0.9689], ["O", 0.7801, 0.9263, 0.7196], ["Si", 0.2589, 0.4306, 0.7078], ["O", 0.2401, 0.553, 0.8005], ["O", 0.4749, 0.9966, 0.9202], ["O", 0.7981, 0.5067, 0.6702], ["O", 0.7635, 0.6399, 0.9352], ["O", 0.6539, 0.4453, 0.6145], ["O", 0.8728, 0.9047, 0.981], ["O", 0.1803, 0.5732, 0.9477], ["P", 0.4369, 0.7689, 0.4511], ["O", 0.6412, 0.8727, 0.5181], ["O", 0.7124, 0.6688, 0.5089], ["O", 0.6506, 0.5727, 0.8202], ["O", 0.1349, 0.123, 0.9888], ["P", 0.3831, 0.6741, 0.603], ["O", 0.4757, 0.5817, 0.5937], ["O", 0.1233, 0.5686, 0.649], ["O", 0.7917, 0.5909, 0.435], ["O", 0.6436, 0.9389, 0.8746], ["O", 0.6183, 0.1733, 0.4998], ["Si", 0.2156, 0.2412, 0.9067], ["O", 0.3525, 0.2175, 0.6529], ["O", 0.4654, 0.3667, 0.5788], ["O", 0.8211, 0.6503, 0.7852], ["O", 0.4405, 0.3296, 0.5059], ["O", 0.4755, 0.239, 0.8424], ["P", 0.6483, 0.7763, 0.4926], ["O", 0.9672, 0.6146, 0.9321], ["O", 0.4242, 0.1632, 0.5433], ["Si", 0.8465, 0.6205, 0.6899], ["Si", 0.7715, 0.5111, 0.6256], ["P", 0.0647, 0.6232, 0.9618], ["P", 0.3627, 0.7661, 0.8516], ["O", 0.3827, 0.6291, 0.8458], ["P", 0.5091, 0.4335, 0.9352], ["Si", 0.9583, 0.4818, 0.5707], ["O", 0.2087, 0.5107, 0.8696], ["O", 0.8896, 0.9102, 0.4306], ["Si", 0.8352, 0.7595, 0.6292], ["O", 0.8005, 0.4742, 0.8915], ["O", 0.3917, 0.7838, 0.5844], ["Si", 0.5149, 0.76, 0.7367], ["O", 0.9234, 0.5903, 0.7271], ["O", 0.7418, 0.4523, 0.486], ["O", 0.2518, 0.323, 0.5529], ["O", 0.0971, 0.237, 0.5037], ["O", 0.0744, 0.9696, 0.6112], ["O", 0.2279, 0.3373, 0.9379], ["Si", 0.5735, 0.2652, 0.8747], ["O", 0.192, 0.3326, 0.6863], ["O", 0.2448, 0.9525, 0.7689], ["O", 0.979, 0.4123, 0.9251], ["O", 0.5686, 0.7395, 0.9509], ["O", 0.5701, 0.366, 0.965], ["O", 0.6296, 0.7131, 0.8866], ["O", 0.9165, 0.8288, 0.6006], ["O", 0.2707, 0.2725, 0.8656], ["O", 0.6204, 0.5867, 0.9991], ["O", 0.4197, 0.1252, 0.4681], ["O", 0.4878, 0.7431, 0.4134], ["P", 0.6859, 0.1336, 0.4641], ["Si", 0.0927, 0.2377, 0.4587], ["O", 0.378, 0.4255, 0.8323], ["P", 0.8144, 0.3667, 0.8656], ["O", 0.3053, 0.2462, 0.7979], ["O", 0.4235, 0.8247, 0.7643], ["O", 0.0704, 0.8497, 0.5507], ["P", 0.1352, 0.6258, 0.6132], ["O", 0.0382, 0.6291, 0.7811], ["O", 0.2849, 0.0676, 0.6066], ["O", 0.9313, 0.0285, 0.7573]]}, "structure_after_r2scan": {"lattice_angstrom": [[11.592, 0.0, 0.0], [0.0, 11.592, 0.0], [0.0, 0.0, 35.992]], "sites_fractional": [["Ge", 0.9829, 0.0103, 0.4107], ["Ge", 0.2732, 0.2654, 0.3938], ["Ge", 0.0301, 0.469, 0.4076], ["Ge", 0.2105, 0.6914, 0.4111], ["Ge", 0.4208, 0.034, 0.443], ["Ge", 0.7268, 0.2666, 0.3931], ["Ge", 0.4848, 0.4582, 0.3975], ["Ge", 0.7614, 0.825, 0.4082], ["Ge", 0.1374, 0.3796, 0.3554], ["Sn", 0.4058, 0.0808, 0.3687], ["Ge", 0.1149, 0.8664, 0.3736], ["Sn", 0.3852, 0.6397, 0.3679], ["Ge", 0.6145, 0.377, 0.351], ["Sn", 0.8778, 0.1331, 0.3618], ["Ge", 0.6093, 0.9109, 0.3627], ["Sn", 0.8622, 0.6196, 0.3782], ["Ge", 0.0074, 0.2585, 0.3201], ["Ge", 0.2417, 0.9836, 0.3273], ["Ge", 0.9948, 0.7459, 0.3277], ["Ge", 0.2597, 0.5101, 0.3208], ["Ge", 0.4928, 0.2402, 0.3207], ["Ge", 0.7475, 0.0007, 0.3206], ["Ge", 0.5126, 0.7631, 0.3227], ["Ge", 0.7526, 0.5072, 0.3228], ["Ge", 0.125, 0.125, 0.2831], ["Ge", 0.375, 0.375, 0.2831], ["Ge", 0.125, 0.625, 0.2831], ["Ge", 0.375, 0.875, 0.2831], ["Ge", 0.625, 0.125, 0.2831], ["Ge", 0.875, 0.375, 0.2831], ["Ge", 0.625, 0.625, 0.2831], ["Ge", 0.875, 0.875, 0.2831], ["Ge", 0.0041, 0.9959, 0.2442], ["Ge", 0.2459, 0.2541, 0.2442], ["Ge", 0.0041, 0.4959, 0.2442], ["Ge", 0.2459, 0.7541, 0.2442], ["Ge", 0.5041, 0.9959, 0.2442], ["Ge", 0.7459, 0.2541, 0.2442], ["Ge", 0.5041, 0.4959, 0.2442], ["Ge", 0.7459, 0.7541, 0.2442], ["Ge", 0.125, 0.375, 0.2026], ["Sn", 0.375, 0.125, 0.2026], ["Ge", 0.125, 0.875, 0.2026], ["Sn", 0.375, 0.625, 0.2026], ["Ge", 0.625, 0.375, 0.2026], ["Sn", 0.875, 0.125, 0.2026], ["Ge", 0.625, 0.875, 0.2026], ["Sn", 0.875, 0.625, 0.2026], ["Ge", 0.0041, 0.2541, 0.161], ["Ge", 0.2459, 0.9959, 0.161], ["Ge", 0.0041, 0.7541, 0.161], ["Ge", 0.2459, 0.4959, 0.161], ["Ge", 0.5041, 0.2541, 0.161], ["Ge", 0.7459, 0.9959, 0.161], ["Ge", 0.5041, 0.7541, 0.161], ["Ge", 0.7459, 0.4959, 0.161], ["Ge", 0.125, 0.125, 0.1221], ["Ge", 0.375, 0.375, 0.1221], ["Ge", 0.125, 0.625, 0.1221], ["Ge", 0.375, 0.875, 0.1221], ["Ge", 0.625, 0.125, 0.1221], ["Ge", 0.875, 0.375, 0.1221], ["Ge", 0.625, 0.625, 0.1221], ["Ge", 0.875, 0.875, 0.1221], ["Ge", 0.9985, 0.0026, 0.0852], ["Ge", 0.2413, 0.2618, 0.083], ["Ge", 0.0084, 0.4963, 0.0812], ["Ge", 0.2466, 0.7489, 0.0805], ["Ge", 0.5068, 0.9911, 0.0825], ["Ge", 0.7464, 0.2523, 0.0849], ["Ge", 0.4945, 0.5007, 0.081], ["Ge", 0.7478, 0.7535, 0.0834], ["Ge", 0.1208, 0.3693, 0.0344], ["Sn", 0.3798, 0.1342, 0.046], ["Ge", 0.1169, 0.8822, 0.0456], ["Sn", 0.3498, 0.6066, 0.0316], ["Ge", 0.6171, 0.3618, 0.0461], ["Sn", 0.8526, 0.1087, 0.0417], ["Ge", 0.6299, 0.871, 0.0395], ["Sn", 0.8839, 0.6318, 0.0402], ["Ge", 0.0131, 0.2059, 0.0029], ["Ge", 0.2262, 0.0211, 0.0094], ["Ge", 0.9651, 0.8103, 0.0037], ["Ge", 0.2413, 0.4488, 0.9749], ["Ge", 0.5317, 0.2181, 0.998], ["Ge", 0.734, 0.9897, 0.9913], ["Ge", 0.5347, 0.7096, 0.0041], ["Ge", 0.7364, 0.4941, 0.0107], ["O", 0.8525, 0.2585, 0.8932], ["P", 0.3386, 0.2901, 0.8345], ["O", 0.2374, 0.1812, 0.7259], ["Si", 0.1008, 0.2857, 0.5435], ["P", 0.269, 0.527, 0.8391], ["O", 0.46, 0.056, 0.6357], ["O", 0.5686, 0.4471, 0.4406], ["O", 0.5829, 0.7008, 0.7651], ["Si", 0.599, 0.8074, 0.858], ["O", 0.891, 0.7161, 0.6613], ["P", 0.6588, 0.6598, 0.7983], ["O", 0.5241, 0.5581, 0.6705], ["Si", 0.3644, 0.3348, 0.5466], ["Si", 0.1223, 0.1084, 0.608], ["P", 0.2636, 0.8386, 0.7772], ["O", 0.8002, 0.4479, 0.9676], ["O", 0.6788, 0.8195, 0.4502], ["O", 0.2659, 0.825, 0.8218], ["O", 0.3084, 0.971, 0.9707], ["O", 0.1237, 0.5766, 0.4275], ["Si", 0.3693, 0.0599, 0.9421], ["P", 0.0165, 0.8707, 0.5885], ["O", 0.8468, 0.5526, 0.5381], ["O", 0.3157, 0.3748, 0.7402], ["O", 0.6009, 0.1435, 0.8948], ["O", 0.0977, 0.1741, 0.6471], ["O", 0.2033, 0.7238, 0.7644], ["Si", 0.449, 0.2229, 0.5007], ["P", 0.3395, 0.239, 0.746], ["O", 0.3881, 0.4723, 0.9515], ["O", 0.0039, 0.3855, 0.5504], ["P", 0.8957, 0.6738, 0.761], ["O", 0.6067, 0.538, 0.5438], ["O", 0.6139, 0.1959, 0.4191], ["O", 0.569, 0.5297, 0.9219], ["O", 0.9373, 0.2127, 0.956], ["O", 0.7692, 0.1223, 0.4635], ["O", 0.3735, 0.3663, 0.412], ["Si", 0.6783, 0.8368, 0.6952], ["Si", 0.5977, 0.0102, 0.9105], ["Si", 0.1371, 0.6018, 0.7691], ["O", 0.0155, 0.11, 0.4468], ["O", 0.7497, 0.6662, 0.6097], ["Si", 0.8533, 0.5117, 0.9314], ["O", 0.7179, 0.7057, 0.706], ["Si", 0.5323, 0.5122, 0.5812], ["O", 0.0874, 0.7737, 0.6116], ["O", 0.7104, 0.8535, 0.6517], ["O", 0.4849, 0.3496, 0.902], ["O", 0.3739, 0.9039, 0.4659], ["O", 0.6851, 0.9812, 0.9434], ["O", 0.202, 0.2246, 0.4347], ["P", 0.8736, 0.9523, 0.7319], ["O", 0.6737, 0.3228, 0.86], ["O", 0.8983, 0.8002, 0.7566], ["O", 0.3114, 0.5076, 0.6819], ["P", 0.6262, 0.6528, 0.9267], ["O", 0.6781, 0.7733, 0.8219], ["O", 0.1467, 0.5255, 0.7326], ["Si", 0.7207, 0.5623, 0.5199], ["O", 0.3584, 0.691, 0.6512], ["O", 0.9442, 0.9361, 0.6987], ["O", 0.0149, 0.3515, 0.4398], ["O", 0.2692, 0.1168, 0.9156], ["O", 0.2607, 0.0548, 0.6722], ["P", 0.6997, 0.4683, 0.444], ["O", 0.3024, 0.7701, 0.8893], ["O", 0.5718, 0.0249, 0.4552], ["O", 0.2997, 0.7066, 0.4545], ["O", 0.0373, 0.5939, 0.5768], ["O", 0.5428, 0.8386, 0.7078], ["O", 0.2428, 0.6298, 0.5952], ["O", 0.8691, 0.3751, 0.832], ["Si", 0.2046, 0.1994, 0.6775], ["P", 0.4087, 0.5981, 0.6794], ["O", 0.4667, 0.8093, 0.8427], ["O", 0.0203, 0.5492, 0.9958], ["O", 0.8603, 0.4645, 0.6027], ["O", 0.0779, 0.1802, 0.572], ["O", 0.6578, 0.1358, 0.9958], ["P", 0.3429, 0.0975, 0.6403], ["O", 0.4383, 0.1686, 0.9596], ["P", 0.9591, 0.2775, 0.92], ["O", 0.4019, 0.6616, 0.7184], ["O", 0.5035, 0.7311, 0.4784], ["O", 0.7727, 0.3665, 0.4292], ["O", 0.0671, 0.2273, 0.9003], ["O", 0.0675, 0.7473, 0.9688], ["O", 0.7401, 0.9271, 0.7233], ["Si", 0.2262, 0.4343, 0.7093], ["O", 0.1945, 0.5309, 0.8032], ["O", 0.4623, 0.9848, 0.9183], ["O", 0.7771, 0.5192, 0.6668], ["O", 0.7528, 0.6346, 0.9339], ["O", 0.6302, 0.473, 0.6104], ["O", 0.8668, 0.8992, 0.9798], ["O", 0.1728, 0.5666, 0.9484], ["P", 0.4089, 0.7828, 0.4515], ["O", 0.6171, 0.8812, 0.5163], ["O", 0.7053, 0.6871, 0.5012], ["O", 0.6134, 0.5615, 0.8185], ["O", 0.1229, 0.1125, 0.9868], ["P", 0.3563, 0.7029, 0.6066], ["O", 0.4602, 0.6284, 0.5932], ["O", 0.0958, 0.5802, 0.6452], ["O", 0.7335, 0.5782, 0.4245], ["O", 0.6341, 0.9283, 0.875], ["O", 0.585, 0.2149, 0.4882], ["Si", 0.2074, 0.2389, 0.9095], ["O", 0.3247, 0.2318, 0.6522], ["O", 0.4328, 0.4186, 0.5747], ["O", 0.7861, 0.6326, 0.7832], ["O", 0.4004, 0.3567, 0.5023], ["O", 0.4618, 0.2411, 0.8429], ["P", 0.6299, 0.7916, 0.4887], ["O", 0.9592, 0.609, 0.9315], ["O", 0.4225, 0.2045, 0.5452], ["Si", 0.8221, 0.6304, 0.6887], ["Si", 0.752, 0.5289, 0.6224], ["P", 0.0561, 0.6161, 0.9618], ["P", 0.3438, 0.7621, 0.8515], ["O", 0.3548, 0.6331, 0.8347], ["P", 0.5004, 0.4234, 0.938], ["Si", 0.9384, 0.4952, 0.567], ["O", 0.2062, 0.5159, 0.8736], ["O", 0.8758, 0.9114, 0.4258], ["Si", 0.809, 0.7781, 0.6302], ["O", 0.7919, 0.4689, 0.8917], ["O", 0.3531, 0.8214, 0.5945], ["Si", 0.4833, 0.7577, 0.7384], ["O", 0.8988, 0.5977, 0.7255], ["O", 0.7242, 0.4678, 0.4861], ["O", 0.2272, 0.3406, 0.553], ["O", 0.0931, 0.2462, 0.5004], ["O", 0.0552, 0.9832, 0.608], ["O", 0.2184, 0.3293, 0.9424], ["Si", 0.5597, 0.26, 0.876], ["O", 0.16, 0.3366, 0.6876], ["O", 0.2094, 0.9448, 0.766], ["O", 0.9692, 0.4061, 0.9254], ["O", 0.5591, 0.7347, 0.9517], ["O", 0.5707, 0.3545, 0.9649], ["O", 0.6105, 0.7012, 0.887], ["O", 0.8881, 0.854, 0.6027], ["O", 0.2603, 0.2773, 0.8683], ["O", 0.6163, 0.5818, 0.9975], ["O", 0.3749, 0.1373, 0.4751], ["O", 0.4527, 0.7886, 0.4122], ["P", 0.6457, 0.1364, 0.458], ["Si", 0.0786, 0.2339, 0.4557], ["O", 0.3589, 0.4251, 0.8303], ["P", 0.8024, 0.3615, 0.8657], ["O", 0.2874, 0.2399, 0.8002], ["O", 0.3941, 0.8231, 0.7662], ["O", 0.029, 0.8613, 0.5485], ["P", 0.112, 0.6395, 0.61], ["O", 0.0033, 0.6277, 0.7823], ["O", 0.262, 0.088, 0.6038], ["O", 0.8854, 0.0264, 0.7642]]}, "definitions": "The barrier for holes is the channel's valence edge less the insulator's, and that for electrons is the insulator's conduction edge less the channel's. By our own rule, the glass's valence edge passes over one filled level for every 20 anions, which in oxides usually puts it 0.2 to 0.7 eV under the highest, and with nitrogen can put it further. Its conduction edge passes over up to as many empty levels that are spread over fewer than ten atoms.", "notes_on_the_results": {"caveats": ["The channel has next to no gap in this calculation, and any that the real one has would lower the barrier for electrons."], "why_null": "Most of this design's stacks have no gap, so charge can cross their interfaces and pin the line-up. The mean barriers are left null, as are those of each stack with no gap."}, "run_times": ["r²SCAN and HSE06 on the channel's crystal in our DFT code (8 atoms): 55 s on 16 vCPUs (Intel Xeon).", "melt, quench and vibrations of the glass with PET-MAD, 6 runs (117 atoms): 1,514 to 3,008 s each on 4 vCPUs (AMD EPYC, Intel Xeon).", "r²SCAN relaxation of the glass in our DFT code, 6 runs (117 atoms): 183 to 1,057 s each on 16 vCPUs (AMD EPYC).", "levels of the glass in our DFT code, once with HSE06 and twice with dielectric-dependent PBE0, 6 runs (117 atoms): 254 to 480 s each on 16 vCPUs (AMD EPYC).", "melt and quench of the insulator on the channel with PET-MAD, 10 runs (247 atoms): 591 to 1,438 s each on 16 vCPUs (AMD EPYC, Intel Xeon).", "r²SCAN relaxation of the stack in our DFT code, 10 runs (247 atoms): 266 to 717 s each on 16 vCPUs (AMD EPYC, Intel Xeon)."]}